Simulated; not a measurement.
{"series": "Ir(Me-amd)* → Ir(CH3NC(CH3)NCH2)* + H* (Me-amd is N,N'-dimethylacetamidinate, C4H9N2), on the clean faces of conductors", "what_changes": "the face", "about": "These values are gathered from the members' own records, and the series may have further members that aren't given here. A pair of members is compared in the methods that have both. The methods disagree on it if two put it in opposite orders, each by more than any stated margin, and it's otherwise too close to tell if one is within that margin. Signs are counted likewise. A percentage is null where the mean size is within the margin. Agreement between methods doesn't show that they're right.", "quantities": [{"quantity": "the reaction's energy, in eV", "methods_and_checks": ["Plane-wave PAW DFT. rev-vdW-DF2 made the structures and vibrations, from starts that learned potentials proposed, and r²SCAN+rVV10, optB88-vdW and RPBE are single points on those structures. optB88-vdW is close kin to rev-vdW-DF2, so their agreement shows little, and RPBE has no dispersion, so it binds large fragments too weakly. A star marks what is adsorbed. Each fragment is alone in its cell on a clean face, where a film that grows is crowded and rough. Energies are electronic, with no zero-point energy unless they say so. Against 9 binding energies of H, O and small molecules on Ru, Rh and Ir, derived from measurements, the mean absolute error was 0.33 eV (29% of the mean size) in rev-vdW-DF2, 0.49 (43%) in r²SCAN+rVV10, 0.33 (29%) in optB88-vdW and 0.29 (25%) in RPBE. In rev-vdW-DF2, all of them were too strong. RPBE's error is mostly that of NH₃ and two alkanes, which it binds too weakly or not at all. In rev-vdW-DF2, 7 differences between them of over 0.2 eV (0.61 on average) were 25% off, and 100% had the right sign. So rev-vdW-DF2 missed our pass mark (0.2 eV and 25%, with differences under 50% off and 85% right in sign). Trends between faces are barely tested. No measured case had a halogen, a precursor or a large ligand, or was on Mo or a compound. In all 26 whole reactions that were checked against tabulated enthalpies (of metal halides, carbonyls and RuO₄), all four methods put the way from the gaseous precursor to the film too far uphill, by a mean 1.6 to 1.9 eV a molecule (47% to 57% of the mean size). Their spread doesn't show this error, and how it's shared among the steps is unknown."], "members": [{"member": "Ir(111)", "rev-vdW-DF2": -0.21, "r²SCAN+rVV10": -0.35, "optB88-vdW": -0.13, "RPBE": 0.26}, {"member": "IrAl(110)", "rev-vdW-DF2": -0.33, "r²SCAN+rVV10": -0.48, "optB88-vdW": -0.22, "RPBE": 0.29}], "agreement": {"margin": 0.05, "all methods but RPBE": {"on_each_member's_sign": {"agree": 2, "disagree": 0}, "on_each_pair's_order": {"agree": 1, "disagree": 0}}, "all methods": {"on_each_member's_sign": {"agree": 0, "disagree": 2}, "on_each_pair's_order": {"agree": 0, "disagree": 0, "too_close_to_tell": 1}}, "r²SCAN+rVV10 against rev-vdW-DF2": {"on_each_member's_sign": {"agree": 2, "disagree": 0}, "on_each_pair's_order": {"agree": 1, "disagree": 0}, "mean_difference": -0.145, "mean_absolute_difference_as_percent_of_the_mean_size": 53.7, "mean_absolute_difference_in_changes_between_members_as_percent_of_their_mean_size": 8.3}, "optB88-vdW against rev-vdW-DF2": {"on_each_member's_sign": {"agree": 2, "disagree": 0}, "on_each_pair's_order": {"agree": 1, "disagree": 0}, "mean_difference": 0.095, "mean_absolute_difference_as_percent_of_the_mean_size": 35.2, "mean_absolute_difference_in_changes_between_members_as_percent_of_their_mean_size": 25.0}, "RPBE against rev-vdW-DF2": {"on_each_member's_sign": {"agree": 0, "disagree": 2}, "on_each_pair's_order": {"agree": 0, "disagree": 0, "too_close_to_tell": 1}, "mean_difference": 0.545, "mean_absolute_difference_as_percent_of_the_mean_size": 201.9, "mean_absolute_difference_in_changes_between_members_as_percent_of_their_mean_size": 125.0}}}, {"quantity": "the barrier, as the rise from the reactants to the highest of them, the top and the products, in eV", "methods_and_checks": ["Plane-wave PAW DFT. rev-vdW-DF2 made the structures and vibrations, from starts that learned potentials proposed, and r²SCAN+rVV10, optB88-vdW and RPBE are single points on those structures. optB88-vdW is close kin to rev-vdW-DF2, so their agreement shows little, and RPBE has no dispersion, so it binds large fragments too weakly. A star marks what is adsorbed. Each fragment is alone in its cell on a clean face, where a film that grows is crowded and rough. Energies are electronic, with no zero-point energy unless they say so. Against 15 barriers of small molecules on Ru, Rh, Ir and NiAl, derived from measurements (three are those of functionals that match molecular beams, one of them RPBE), the mean absolute error was 0.41 eV (46% of the mean size) in rev-vdW-DF2, 0.50 (55%) in r²SCAN+rVV10, 0.35 (39%) in optB88-vdW and 0.16 (18%) in RPBE. On average rev-vdW-DF2 put the 7 from the gas 0.56 eV (77%) too low, the 5 splittings on the surface 0.29 eV (31%) too low and the 3 recombinations 0.28 eV (22%) too high. In rev-vdW-DF2, 29 differences between them of over 0.2 eV (0.87 on average) were 58% off, and 86% had the right sign. So rev-vdW-DF2 missed our pass mark (0.2 eV and 25%, with differences under 50% off and 85% right in sign). RPBE met it. Trends between faces are barely tested. No measured case had a halogen, a precursor or a large ligand, or was on Mo or a silicide. In all 26 whole reactions that were checked against tabulated enthalpies (of metal halides, carbonyls and RuO₄), all four methods put the way from the gaseous precursor to the film too far uphill, by a mean 1.6 to 1.9 eV a molecule (47% to 57% of the mean size). Their spread doesn't show this error, and how it's shared among the steps is unknown."], "members": [{"member": "Ir(111)", "rev-vdW-DF2": 0.82, "r²SCAN+rVV10": 0.73, "optB88-vdW": 0.94, "RPBE": 1.29}, {"member": "IrAl(110)", "rev-vdW-DF2": 0.46, "r²SCAN+rVV10": 0.44, "optB88-vdW": 0.5, "RPBE": 0.75}], "agreement": {"margin": 0.05, "all methods but RPBE": {"on_each_member's_sign": {"agree": 2, "disagree": 0}, "on_each_pair's_order": {"agree": 1, "disagree": 0}}, "all methods": {"on_each_member's_sign": {"agree": 2, "disagree": 0}, "on_each_pair's_order": {"agree": 1, "disagree": 0}}, "r²SCAN+rVV10 against rev-vdW-DF2": {"on_each_member's_sign": {"agree": 2, "disagree": 0}, "on_each_pair's_order": {"agree": 1, "disagree": 0}, "mean_difference": -0.055, "mean_absolute_difference_as_percent_of_the_mean_size": 8.6, "mean_absolute_difference_in_changes_between_members_as_percent_of_their_mean_size": 19.4}, "optB88-vdW against rev-vdW-DF2": {"on_each_member's_sign": {"agree": 2, "disagree": 0}, "on_each_pair's_order": {"agree": 1, "disagree": 0}, "mean_difference": 0.08, "mean_absolute_difference_as_percent_of_the_mean_size": 12.5, "mean_absolute_difference_in_changes_between_members_as_percent_of_their_mean_size": 22.2}, "RPBE against rev-vdW-DF2": {"on_each_member's_sign": {"agree": 2, "disagree": 0}, "on_each_pair's_order": {"agree": 1, "disagree": 0}, "mean_difference": 0.38, "mean_absolute_difference_as_percent_of_the_mean_size": 59.4, "mean_absolute_difference_in_changes_between_members_as_percent_of_their_mean_size": 50.0}}}]}